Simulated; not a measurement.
{"formula": "BaCo(PO4)2", "space_group": "C2/m", "property": "vacancy", "of": {"defect": "O vacancy", "site": ["O", "4i", 0.3188, 0, 0.8754], "charge": 0}, "method": {"name": "r²SCAN+U (U = 2.3 eV on Co) supercell, relaxed in a fixed cell", "program": "dft", "known_error": ""}, "notes": ["It is in an antiferromagnetic supercell of 120 atoms that repeats every 11.3 Å.", "With a U, the energy of elemental O has a shift that is fitted to measured formation enthalpies.", "Only the neutral defect was calculated, though in a crystal with a gap a charged one may cost less.", "An element's sites are numbered in the order in which the structure lists them.", "The remaining notes are on the crystal's structure and ground state.", "In our tests on oxides, the gap in r²SCAN with a U missed measured ones by 0.5 eV on average, and was about as often too wide as too narrow.", "r²SCAN+U can choose the wrong magnetic order, or give one to a crystal that really has none."], "caution": "Some of these results are doubtful; see the notes after them.", "structure": {"cell": {"a": 7.797, "b": 5.1, "c": 7.704, "beta": 95.92}, "sites": [["Ba", "2a", 0, 0, 0], ["Co", "2c", 0, 0, 0.5], ["P", "4i", 0.3744, 0, 0.6925], ["O", "4i", 0.2332, 0, 0.5372], ["O", "4i", 0.3188, 0, 0.8754], ["O", "8j", 0.0123, 0.2519, 0.3223]], "relaxed_in": "r²SCAN+U (U = 2.3 eV on Co)", "starting_structure": "a guess, made by putting other elements into a structure that a learned potential had relaxed, and scaling its cell"}, "values": {"formation_energy_with_its_atom_put_in_its_element_eV": 0.74, "element_as": "O₂'s fitted energy", "change_of_net_moment_muB": 0.0}, "ground_state": {"method": "r²SCAN+U", "program": "dft", "energy_above_hull_meV_per_atom": 79, "magnetic_order": "antiferromagnetic"}, "notes_on_the_results": {"notes": ["Those differ slightly, which adds to the error of any difference between the runs, and can by itself fail a check.", "Of the sites that DFT relaxed, the cheapest is O2.", "Relaxing moves the nearest atom, P, by 0.85 Å outwards. The distances that shorten by 0.4 Å or more, to under 3.6 Å, are 1 O–P from 3.39 to 1.68 Å, 1 Co–P from 3.16 to 2.70 Å, 1 P–P from 3.72 to 2.85 Å, 1 O–P from 3.39 to 2.97 Å, 1 O–P from 3.69 to 3.05 Å, 1 Co–O from 4.06 to 3.39 Å and 4 more, which may include new bonds. One further O atom moves by 0.9 Å.", "The crystal's gap in r²SCAN+U is 0.83 eV, and the vacancy leaves no level deep in it, and no free electrons or holes. Its empty levels lie down to about 0.2 eV under the conduction band, and its filled levels lie up to about 0.1 eV above the valence band, so any electrons that it frees lie there or lower.", "Taken as a simple anion's, the vacancy frees two electrons. A U can hold them on single atoms, so relaxations were started with them on chosen atoms, and with none chosen. In the lowest, they go mainly to 1 Co at 3.6 Å and 2 Co at 4.2 Å from the empty site. The moment within those atoms' spheres is 0.0 to 0.6 μB, against 0.8 in the crystal. Of the two starts, one ended in that state. The start with none chosen ended with them on 1 Co at 3.6 Å and 1 Co at 4.2 Å, 0.04 eV higher, and with a net moment of 2.0 μB in the cell against the lowest's 0.0. Other placements may be lower.", "A learned potential (PET-OMat) gave DFT its first guess. It also pushed the atoms around this vacancy to look for other minima, and the lowest that it reached in that way led DFT to a higher form. Also relaxed: O2 from a pushed guess, 0.01 eV higher (its largest move is O's 1.00 Å and its shortest new contact is O–P at 1.65 Å). Further sites were relaxed only with that potential, which puts O1 higher, though it can misrank them, but can't rule out O3.", "The crystal lies above a mixture that has elemental O, so O's chemical potential in it may be above the element's, which would raise the energy by as much."]}, "run_times": {"this_property": ["The learned potential PET-OMat, relaxations of a supercell with a vacancy (119 atoms, 3 defect positions): 2.4 min on 16 vCPUs (AMD EPYC).", "r²SCAN+U relaxation in a fixed cell, 3 runs (8 k-points, spin-polarised): from 10 min (119 atoms, 9 steps) to 18 min (120 atoms, 11 steps) on 16 vCPUs (Intel Xeon), summing to 43 min.", "r²SCAN+U relaxation in a fixed cell (119 atoms, 8 k-points, spin-polarised, 11 steps): 2.3 h on 16 vCPUs (Intel Xeon).", "r²SCAN+U relaxation in a fixed cell (119 atoms, 8 k-points, spin-polarised, 12 steps): 3.1 h on 32 vCPUs (Intel Xeon).", "r²SCAN+U single point, 4 runs (spin-polarised): from 15 s (24 atoms, 40 k-points) to 12 min (119 atoms, 36 k-points) on 16 vCPUs (Intel Xeon), summing to 25 min.", "r²SCAN+U relaxation in a fixed cell, with its SCF unconverged (119 atoms, 8 k-points, spin-polarised): 33 min on 16 vCPUs (Intel Xeon).", "Together these used 166 vCPU-hours.", "Its runs, timed or not, include those on the perfect crystal, but not any shared ones behind its element's energy."]}}